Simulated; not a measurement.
{"formula": "V3NiAl2C", "space_group": "Fd-3m", "property": "relaxed structure and formation energy", "method": {"name": "r²SCAN", "program": "dft", "known_error": "On alloys and other crystals with few anions or none in our tests, it missed measured formation enthalpies by 0.05 eV per atom and volumes by 1.5% on average. Its competing phases and elements may have used any of our builds. Put on one zero, their energies agreed within 0.13 meV per atom in nine of ten, but about one magnetic run in fifty ended in another state."}, "notes": ["A learned potential took the relaxation's first steps, and DFT finished it. No distortion of lower symmetry was looked for, except any that an order of spins or orbitals brings, so the crystal may be unstable against one.", "The hull is built from a list of measured and predicted phases of these elements, in the same method. Most of those were relaxed by a learned potential and then loosely by DFT, which in a few left the potential's cell as it was.", "In our tests the cohesive energies of 22 transition metals missed by 0.4 eV per atom on average, and a compound carries its elements' errors in proportion.", "The states at the Fermi level are averaged over about 0.1 eV.", "Our list of phases has no other structure of this formula, so none was compared."], "structure": {"origin_choice": 2, "cell": {"a": 10.993}, "sites": [["V", "48f", 0.4434, 0.125, 0.125], ["Ni", "16c", 0, 0, 0], ["Al", "32e", 0.2103, 0.2103, 0.2103], ["C", "16d", 0.5, 0.5, 0.5]], "relaxed_in": "r²SCAN", "before_relaxation": {"source": "a guess, made by putting other elements into another crystal's structure, and relaxing or resizing it with learned potentials", "space_group": "Fd-3m", "origin_choice": 2, "cell": {"a": 10.997}, "sites": [["V", "48f", 0.4424, 0.125, 0.125], ["Ni", "16c", 0, 0, 0], ["Al", "32e", 0.2101, 0.2101, 0.2101], ["C", "16d", 0.5, 0.5, 0.5]]}}, "values": {"formation_energy_eV_per_atom": -0.556, "energy_above_hull_meV_per_atom": 0, "cohesive_energy_eV_per_atom": 5.34, "band_gap_eV": 0.0, "states_at_fermi_level_per_eV_per_atom": 0.56, "unenhanced_sommerfeld_coefficient_mJ_per_K2_per_mol_of_atoms": 1.33, "density_g_per_cm3": 5.55, "volume_Å3_per_atom": 11.86, "magnetic_order": "none", "dimensions_of_bonding": 3, "is_polar": false, "nearest_neighbours_Å": {"V–C": 2.04, "Ni–Al": 2.39}, "neighbours": {"V": "2 C at 2.04 Å (145° apart), 4 Al (2 at 2.57 and 2 at 2.89 Å), 8 V (4 at 2.82 and 4 at 2.95 Å) and 2 Ni at 2.88 Å", "Ni": "6 Al at 2.39 Å and 6 V at 2.88 Å [icosahedron]", "Al": "3 Ni at 2.39 Å, 6 V (3 at 2.57 and 3 at 2.89 Å) and 3 Al at 2.65 Å", "C": "6 V at 2.04 Å [CV₆ octahedron]"}, "shortest_distances_of_other_pairs_Å": {"Ni–Ni": 3.89}, "lowest_mixture_of_other_formulas": [{"formula": "V2AlC", "space_group": "P6_3/mmc", "share_of_atoms": 0.381, "formation_energy_eV_per_atom": -0.59, "structure_is_from": "the Materials Project"}, {"formula": "NiAl", "space_group": "Pm-3m", "share_of_atoms": 0.286, "formation_energy_eV_per_atom": -0.676, "structure_is_from": "the Materials Project"}, {"formula": "V3Al", "space_group": "Fm-3m", "share_of_atoms": 0.191, "formation_energy_eV_per_atom": -0.278, "structure_is_from": "our own calculations"}, {"formula": "V2C", "space_group": "Pnma", "share_of_atoms": 0.143, "formation_energy_eV_per_atom": -0.572, "structure_is_by_analogy": true}], "energy_above_that_mixture_meV_per_atom": -4}, "notes_on_the_results": {"notes": ["The formation energy is relative to bcc V, ferromagnetic fcc Ni, fcc Al and graphite.", "The V₂C in the mixture lies 9 meV per atom below a measured form, which is in space group Pbcn (COD 1533881).", "The relaxed crystal is itself among the listed phases, one built by analogy with a form of Ti₃NiAl₂C.", "No lower state came from starting with parallel or opposed spins."]}, "run_times": {"relaxation_and_ground_state": ["The learned potential PET-OMat, first guess at the structure, which DFT may not use (28 atoms): 9 s on 4 vCPUs (Intel Xeon).", "r²SCAN single point, 3 runs (28 atoms): from 10 s (128 k-points, light settings) to 22 s (3×3×3 k-mesh, spin-polarised) on 4 vCPUs (Intel Xeon), summing to 44 s.", "r²SCAN single point, 10 runs: from 11 s (28 atoms, 5×5×5 k-mesh, spin-polarised, light settings) to 91 s (56 atoms, 64 k-points, spin-polarised, light settings) on 16 vCPUs, summing to 4.2 min.", "r²SCAN relaxation (28 atoms, 5×5×5 k-mesh, 5 steps): 13 s on 16 vCPUs (Intel Xeon).", "r²SCAN single point with band energies (28 atoms, 5×5×5 k-mesh, bands at 47 k-points): 16 s on 16 vCPUs (Intel Xeon).", "Together these used 78 vCPU-minutes."]}}